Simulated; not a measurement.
{"formula": "Ag10Si4O13", "space_group": "P-1", "property": "band gap", "method": {"name": "HSE06, without phonons or spin–orbit coupling, but for the values that name the coupling", "program": "dft", "known_error": "In our tests on 80 compounds of Cu or Ag, HSE06 missed the measured gap by 0.35 eV on average, and was usually too narrow."}, "notes": ["HSE06's band edges were sought on its k-mesh, at points where the ground state's bands lie at or near their edges, and where its own levels pointed to a narrower gap. So a place that symmetry doesn't fix is usually taken from those bands, and is only rough.", "Coordinates of k are in the reciprocal axes of the conventional cell."], "caution": "The crystal's structure or ground state is in some doubt; see the notes after the results.", "values": {"band_gap_eV": 1.63, "gap_type": "indirect", "valence_top_at": "near k = (0.27, 0.35, −0.53)", "conduction_bottom_at": "Γ", "least_direct_gap_eV": 1.69, "least_direct_gap_at": "Γ", "band_gap_with_spin_orbit_eV": 1.62}, "structure": {"cell": {"a": 7.996, "b": 9.211, "c": 11.367, "alpha": 112.49, "beta": 98.25, "gamma": 101.56}, "sites": [["Ag", "2i", 0.0114, 0.1968, 0.076], ["Ag", "2i", 0.1231, 0.5983, 0.1341], ["Ag", "2i", 0.1678, 0.7192, 0.4202], ["Ag", "2i", 0.1539, 0.4058, 0.4205], ["Ag", "2i", 0.2131, 0.1654, 0.5626], ["Ag", "2i", 0.3208, 0.3695, 0.9295], ["Ag", "2i", 0.3049, 0.0693, 0.0606], ["Ag", "2i", 0.3836, 0.7673, 0.0431], ["Ag", "2i", 0.4269, 0.8691, 0.3282], ["Ag", "2i", 0.4297, 0.267, 0.4076], ["Si", "2i", 0.0716, 0.966, 0.2499], ["Si", "2i", 0.2159, 0.577, 0.7451], ["Si", "2i", 0.2637, 0.9106, 0.7344], ["Si", "2i", 0.4464, 0.5118, 0.2511], ["O", "2i", 0.0158, 0.791, 0.1226], ["O", "2i", 0.1093, -0.005, 0.7082], ["O", "2i", 0.1154, 0.4093, 0.6166], ["O", "2i", 0.1572, 0.7287, 0.7216], ["O", "2i", 0.1691, 0.5797, 0.8793], ["O", "2i", 0.1768, 0.1185, 0.2231], ["O", "2i", 0.1893, 0.9588, 0.376], ["O", "2i", 0.2745, 0.4215, 0.1271], ["O", "2i", 0.3675, 0.8872, 0.6208], ["O", "2i", 0.3894, 0.5578, 0.3892], ["O", "2i", 0.3914, 0.0143, 0.8809], ["O", "2i", 0.4311, 0.6176, 0.7606], ["O", "2i", 0.4318, 0.3268, 0.7556]], "relaxed_in": "r²SCAN", "starting_structure": "a measured one from the Crystallography Open Database"}, "ground_state": {"method": "r²SCAN", "program": "dft", "energy_above_hull_meV_per_atom": 23, "band_gap_eV": 0.67, "magnetic_order": "none"}, "notes_on_the_results": {"notes": ["The gap with spin–orbit coupling is HSE06's, less the 0.01 eV that the coupling takes from the gap in r²SCAN on this structure.", "The remaining notes are on the crystal's structure and ground state.", "The crystal's relaxation moved far from the starting structure."]}, "run_times": {"this_property": ["HSE06 single point with band energies (54 atoms, 12 k-points, bands at 7 k-points): 53 s on 32 vCPUs (AMD EPYC).", "r²SCAN+SOC single point with band energies (54 atoms, 36 k-points, with a search for the band edges over many further k-points): 2.8 min on 16 vCPUs (AMD EPYC).", "Together these used 72 vCPU-minutes.", "Of these, the runs added for a study of the band edges with spin–orbit coupling (methods run: r²SCAN+SOC) used 44 vCPU-minutes.", "A calculation may also rest on runs that weren't added for it."]}}